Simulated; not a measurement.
{"formula": "CaMgSi2O6", "space_group": "C2/c", "property": "surface energy and band edges", "of": {"face": "(1 1 -1)", "termination": "Si, with CaO at 0.31 Å beneath it as cut"}, "method": {"name": "r²SCAN on a slab", "program": "dft"}, "notes": ["The cut breaks 7.5 Ca–O (2.27 to 2.29 Å) and 3.8 Si–O (1.65 Å) bonds per nm², for the two new faces together.", "The slab is bare and stoichiometric. A learned potential (PET-OMat) chose its cut and starting positions, from which r²SCAN relaxed it, with its middle held.", "The remaining notes are on the crystal's structure and ground state.", "The gap in r²SCAN is typically 20 to 30% too narrow, by our tests."], "caution": "Some of these results are doubtful; see the notes after them.", "values": {"surface_energy_J_per_m2": null, "ionisation_energy_eV": null, "electron_affinity_eV": null}, "structure": {"cell": {"a": 10.012, "b": 9.699, "c": 5.505, "beta": 110.84}, "sites": [["Ca", "4e", 0, 0.107, 0.25], ["Mg", "4e", 0, 0.7601, 0.25], ["Si", "8f", 0.1996, 0.417, 0.1987], ["O", "8f", 0.1143, 0.2751, 0.1114], ["O", "8f", 0.1272, 0.096, 0.6861], ["O", "8f", 0.1547, 0.4882, 0.4315]], "relaxed_in": "r²SCAN", "starting_structure": "a calculated one from the Materials Project", "slab": {"atoms": 100, "thickness_A": 23.6, "surface_cell": {"a": 6.97, "b": 7.7, "gamma": 98.9}}}, "ground_state": {"method": "r²SCAN", "program": "dft", "energy_above_hull_meV_per_atom": 80, "magnetic_order": "none"}, "notes_on_the_results": {"notes": ["More than 3.5 Å below the face, neighbouring atoms move 0.5 Å against each other as the slab relaxes, so it may no longer be a piece of this crystal. So its figures are unreliable, and none is given as a value.", "The remaining notes are on the crystal's structure and ground state.", "The crystal lies 80 meV per atom above another structure of this formula, a measured one (COD 1000007) in space group C2/c too but with its atoms arranged differently."], "on_the_method": {"known_error": "None applies, since it gives no value."}}, "run_times": {"this_property": ["The learned potential PET-OMat, first guess at the structure, which DFT may not use (20 atoms): 11 s on 4 vCPUs (AMD EPYC).", "The learned potential PET-OMat, screening and relaxations of candidate slabs, 3 runs (at most 128 atoms): from 3.9 min (1 face) to 19 min (15 faces) on 16 vCPUs (AMD EPYC), summing to 32 min.", "r²SCAN relaxation in a fixed cell, 6 runs (cell with vacuum): from 22 s (40 atoms, 9 k-points, 8 steps) to 55 s (100 atoms, 9 k-points, 7 steps) on 16 vCPUs (AMD EPYC), summing to 3.1 min.", "r²SCAN single point, 7 runs (cell with vacuum): from 11 s (60 atoms, 6 k-points) to 32 s (100 atoms, 9 k-points) on 16 vCPUs (AMD EPYC), summing to 2.3 min.", "r²SCAN single point, 4 runs: from 11 s (20 atoms, 48 k-points) to 18 s (20 atoms, 60 k-points) on 4 vCPUs (AMD EPYC), summing to 57 s.", "r²SCAN single point with band energies, 3 runs (cell with vacuum): from 48 s (60 atoms, 12 k-points, bands at 29 k-points) to 76 s (100 atoms, 12 k-points, bands at 22 k-points) on 16 vCPUs (AMD EPYC), summing to 3.3 min.", "r²SCAN single point with band energies, 2 runs (20 atoms, bands at 1 k-point): 8 s (24 k-points) and 8 s (36 k-points) on 4 vCPUs (AMD EPYC).", "HSE06 single point with band energies (20 atoms, 24 k-points, bands at 1 k-point): 11 s on 16 vCPUs (AMD EPYC).", "HSE06 single point, 2 runs (6 k-points, cell with vacuum): 30 s (40 atoms) and 66 s (60 atoms) on 16 vCPUs (AMD EPYC).", "Together these used 11 vCPU-hours.", "These runs were for 3 cuts of its faces together."]}}